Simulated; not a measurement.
{"formula": "KZnCrF6", "space_group": "P-31c", "property": "refractive index and optical absorption", "method": {"name": "r²SCAN+U by independent particles, moved to HSE06's gap, without excitons, local fields, phonons or spin–orbit coupling", "program": "dft", "known_error": "We have no test on magnets, and in our tests on 54 other crystals with direct gaps over 1.2 eV, it missed the refractive index measured below the gap by 3% on average."}, "notes": ["In a magnet one shift for all transitions is crude, and those within an ion's own shell, which colour many such crystals, are missing.", "The onsets share the error of HSE06's gap. In our tests on 44 magnetic insulators of 3d metals, HSE06 missed the measured gap, mostly an edge of absorption, by 0.7 eV on average, and was usually too wide.", "The remaining notes are on the crystal's structure and ground state.", "In our tests on five chlorides and bromides, the gap in r²SCAN with a U was up to 1.5 eV too narrow. We have tested no fluoride, whose gap may be several eV too narrow.", "r²SCAN+U can choose the wrong magnetic order, or give one to a crystal that really has none."], "caution": "The crystal's structure or ground state is in some doubt; see the notes after the results.", "values": {"refractive_index_at_long_wavelengths": 1.44, "electronic_permittivity": 2.06, "refractive_index_at_589_nm": 1.44, "refractive_index_at_589_nm_by_polarisation": {"across c": 1.45, "along c": 1.43}, "birefringence_at_long_wavelengths": 0.021, "birefringence_at_589_nm": 0.022, "abbe_number": 76, "onset_of_direct_absorption_at_1_per_μm_eV": 6.04, "onset_above_band_gap_eV": 0.06, "onset_of_direct_absorption_at_10_per_μm_eV": 8.37, "direct_absorption_at_589_nm_per_μm": 0, "efficiency_of_an_ideal_solar_cell_0.5_μm_thick_by_direct_absorption_percent": 0.0}, "structure": {"cell": {"a": 5.266, "c": 11.407}, "sites": [["K", "2b", 0, 0, 0], ["Zn", "2c", "1/3", "2/3", 0.25], ["Cr", "2d", "2/3", "1/3", 0.25], ["F", "12i", 0.0168, 0.3802, 0.6563]], "relaxed_in": "r²SCAN+U (U = 1 eV on Cr)", "starting_structure": "a calculated one from the Alexandria database"}, "ground_state": {"method": "r²SCAN+U", "program": "dft", "energy_above_hull_meV_per_atom": 3, "magnetic_order": "ferromagnetic", "kind_of_order_is_decided_in_this_method": false}, "notes_on_the_results": {"notes": ["Every transition is moved up by 1.77 eV, which makes the least direct gap 5.99 eV, as in HSE06. That is also its band gap, to within 0.02 eV.", "The transition across r²SCAN+U's least direct gap, at M, is forbidden or nearly so: its Kane energy 2|p|²/m is under 0.01 eV. The first transition at that point whose mean Kane energy is 1 eV or more lies 2.87 eV higher.", "The polarisations' onsets lie close together: their spread, from where one reaches 1 per μm to where all do, is 0.02 eV.", "Up to 13 eV, the mean ε₂, smoothed by 0.1 eV, has 5 peaks, of which the lowest in energy and the most prominent are 0.16 at 7.6 eV, 2.5 at 9.4 eV, 2.6 at 10.7 eV and 1.2 at 12.0 eV.", "The remaining notes are on the crystal's structure and ground state.", "The magnetic order is undecided, since the lowest states are too close to rank with confidence."]}, "run_times": {"this_property": ["HSE06 single point with band energies (18 atoms, 32 k-points, bands at 2 k-points, spin-polarised): 57 s on 16 vCPUs (Intel Xeon).", "r²SCAN+U single point with independent-particle optics (18 atoms, 196 k-points, 148 bands, k·p interpolation between the k-points, spin-polarised): 62 s on 16 vCPUs (Intel Xeon).", "r²SCAN+U single point with independent-particle optics (18 atoms, 196 k-points, 1 k-point for the optics, 43 empty bands, spin-polarised): 38 s on 16 vCPUs (Intel Xeon).", "Together these used 42 vCPU-minutes."]}}